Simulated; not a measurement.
{"formula": "NaPd2S3", "space_group": "P-3m1", "property": "Bader charges", "method": {"name": "r²SCAN, with Bader's analysis of the density", "program": "our DFT code", "known_error": "In our tests on over 100 crystals, our DFT code's and VASP's mean charges of an element differed by 0.01 e in the median, and by about 0.3 e at most, in perchlorates, where our DFT code's match a calculation with all the electrons."}, "notes": ["Sites are numbered by element in the order of the structure's list, and are given only where an element's atoms differ by 0.05 e or more.", "A Bader charge is not an oxidation state: in a salt it's usually smaller, and in an alloy it also counts how the atoms share the space.", "Our own script averages the atoms' charges, and gives any maximum of the density on a bond between two like atoms of a non-metal or metalloid to those atoms."], "values": {"mean_charges_e": {"Na": 0.87, "Pd": 0.35, "S": -0.52}, "charges_of_unlike_sites_e": {"Pd1": 0.63, "Pd2": 0.25}, "mean_basin_volumes_Å3": {"Na": 10.5, "Pd": 18.3, "S": 25.1}}, "structure": {"cell": {"a": 7, "c": 5.774}, "sites": [["Na", "2d", "1/3", "2/3", 0.4124], ["Pd", "1a", 0, 0, 0], ["Pd", "3e", 0.5, 0, 0], ["S", "6i", 0.1703, 0.8297, 0.7896]], "relaxed_in": "r²SCAN", "starting_structure": "a calculated one, made by putting other elements into a structure from the Materials Project or the Crystallography Open Database and relaxing it with the learned potential PET-OMat"}, "ground_state": {"method": "r²SCAN", "program": "our DFT code", "energy_above_hull_meV_per_atom": 25, "magnetic_order": "none"}, "notes_on_the_results": {"notes": ["The remaining notes are on the crystal's structure and ground state.", "At its size, the gap in r²SCAN is typically 20 to 40% too narrow, by our tests, and can be under half the real one."]}, "run_times": {"this_property": ["Our DFT code, r²SCAN single point with Bader charges (12 atoms, 189 k-points): 13 s on 4 vCPUs (Intel Xeon)."]}}